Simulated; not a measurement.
{"formula": "YNi2RhGa4", "space_group": "R-3m", "property": "orbital make-up of the electronic states", "method": {"name": "r²SCAN, with Löwdin's projections of the states", "program": "our DFT code", "known_error": "In our tests on 61 crystals, our DFT code and VASP agreed within 0.05 eV on a centre and 1 point on a share nine times in ten, but another choice of orbitals often changes a share by 10 to 60% of itself, and typically moves a centre by 0.1 eV, or by 0.3 for an early metal's d and 0.7 for a metal's p."}, "notes": ["Our DFT code projects the states on free atoms' orbitals, made orthogonal by Löwdin's method, and our own script averages over energy, so counts and shares are approximate.", "A shell's centre is the mean energy of the middle 80% of its filled states, over all its element's atoms, and its marks are the means around their 10% and 90% points. Its count includes its share of the bonds, so a formally empty shell has one too.", "Energies are from the Fermi level, and states are counted down to −12 eV, or −17 for Y 4d, Ga 4s and Ga 4p. A shell may have gaps between its marks, so its centre is a mean and needn't be a level. Weight in a distant band can pull a mark far out, and the centre too.", "Densities of states are of both spins, and are converged to about 5%, except beside narrow peaks and in dips. Those at the Fermi level are averaged over about 0.1 eV, so beside a steep edge they take in its tail.", "The rest of the states lies in shells that aren't named, such as most elements' outer s, or in no orbital, as between the atoms. Most metals' empty p shells aren't projected on, so their neighbours' counts and shares take in part of that weight.", "The d shell of Y is wide enough to take in part of the neighbours' states, so its weight in the filled states and at the Fermi level can be too high."], "structure": {"cell": {"a": 4.063, "c": 26.274}, "sites": [["Y", "3a", 0, 0, 0], ["Ni", "6c", 0, 0, 0.2306], ["Rh", "3b", 0, 0, 0.5], ["Ga", "6c", 0, 0, 0.1291], ["Ga", "6c", 0, 0, 0.4023]], "relaxed_in": "r²SCAN", "starting_structure": "a calculated one from the Alexandria database"}, "values": {"filled_shells": {"Y 4d": {"electrons_per_atom": 2.1, "centre_eV": -2.2, "lower_mark_eV": -6.4, "upper_mark_eV": -0.4}, "Ni 3d": {"electrons_per_atom": 8.9, "centre_eV": -2.08, "lower_mark_eV": -3.5, "upper_mark_eV": -1.1}, "Rh 4d": {"electrons_per_atom": 8.4, "centre_eV": -3.17, "lower_mark_eV": -5.9, "upper_mark_eV": -1.3}, "Ga 4s": {"electrons_per_atom": 1.1, "centre_eV": -7.16, "lower_mark_eV": -10.0, "upper_mark_eV": -2.9}, "Ga 4p": {"electrons_per_atom": 2.3, "centre_eV": -3.77, "lower_mark_eV": -8.2, "upper_mark_eV": -0.9}}, "states_at_the_fermi_level_per_eV_per_atom": 0.41, "mean_states_per_eV_per_atom_in_ranges_from_the_fermi_level": {"−1.5 to 0 eV": 0.56, "−0.3 to 0 eV": 0.46, "0 to 0.3 eV": 0.47, "0 to 1.5 eV": 0.4}, "shares_at_the_fermi_level_percent": {"Ni 3d": 30, "Ga 4p": 28, "Y 4d": 18, "Rh 4d": 13, "Ga 4s": 5, "the rest": 5}, "states_at_the_fermi_level_per_eV_per_atom_of_its_element": {"Y 4d": 0.61, "Ni 3d": 0.49, "Rh 4d": 0.44, "Ga 4s": 0.042, "Ga 4p": 0.23}}, "ground_state": {"method": "r²SCAN", "program": "our DFT code", "energy_above_hull_meV_per_atom": 91, "magnetic_order": "none"}, "notes_on_the_results": {"notes": ["Within 1.5 eV of the Fermi level the density of states, per eV and atom and averaged over about 0.1 eV, is highest (1.13) at the lower end of that range. Within 1.5 eV of the Fermi level it is lowest (0.22) at the upper end of that range."]}, "run_times": {"this_property": ["Our DFT code, r²SCAN single point with density of states (8 atoms, 10×10×10 k-mesh, 19×19×19 k-mesh for the density of states): 22 s on 16 vCPUs (AMD EPYC)."]}}